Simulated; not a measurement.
{"formula": "Y8CP3S4", "space_group": "R-3m", "property": "Bader charges", "method": {"name": "r²SCAN, with Bader's analysis of the density", "program": "our DFT code", "known_error": "In our tests on over 100 crystals, our DFT code's and VASP's mean charges of an element differed by 0.01 e in the median, and by about 0.3 e at most, in perchlorates, where our DFT code's match a calculation with all the electrons."}, "notes": ["Sites are numbered by element in the order of the structure's list, and are given only where an element's atoms differ by 0.05 e or more.", "A Bader charge is not an oxidation state: in a salt it's usually smaller, and in an alloy it also counts how the atoms share the space.", "Our own script averages the atoms' charges, and gives any maximum of the density on a bond between two like atoms of a non-metal or metalloid to those atoms.", "Electrons between the atoms, as in an electride, count as an atom's unless the density has a maximum there."], "structure": {"cell": {"a": 7.835, "c": 19.286}, "sites": [["Y", "6c", 0, 0, 0.2526], ["Y", "18h", 0.1571, 0.8429, 0.0764], ["C", "3a", 0, 0, 0], ["P", "9e", 0.5, 0, 0], ["S", "3b", 0, 0, 0.5], ["S", "9d", 0.5, 0, 0.5]], "relaxed_in": "r²SCAN", "starting_structure": "a calculated one from the Alexandria database"}, "values": {"mean_charges_e": {"Y": 1.82, "C": -2.34, "P": -1.99, "S": -1.56}, "charges_of_unlike_sites_e": {"S1": -1.5, "S2": -1.58}, "mean_basin_volumes_Å3": {"Y": 14.9, "C": 22.7, "P": 29.2, "S": 28.0}}, "ground_state": {"method": "r²SCAN", "program": "our DFT code", "energy_above_hull_meV_per_atom": 23, "magnetic_order": "none"}, "run_times": {"this_property": ["Our DFT code, r²SCAN single point with Bader charges (16 atoms, 9×9×9 k-mesh): 19 s on 16 vCPUs (AMD EPYC)."]}}